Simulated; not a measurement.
{"formula": "PmPdSb", "space_group": "F-43m", "property": "effective masses", "method": {"name": "r²SCAN+rVV10 without spin–orbit coupling or phonons, as the bare bands' conductivity masses, averaged over each edge's carriers at 300 K", "program": "Our DFT code and BoltzTraP2 26.3.1", "known_error": "We have no test with 4f electrons in the core, and in our tests against HSE06 with spin–orbit coupling, r²SCAN's mean masses were 8% off for the electrons of 12 semiconductors and 13% off for the holes of nine, which were mostly too light."}, "notes": ["The distance to the next band is the least at one k-point, among the states within 0.1 eV of the edge.", "Spin–orbit coupling on its heavy atoms can change the masses markedly.", "Real 4f levels, which are left out, can lie within the gap, and then take the place of a band edge.", "Spin–orbit coupling splits a degenerate valence top, and in our tests on nine cubic crystals made the holes' density-of-states mass 1.8 times lighter.", "The remaining notes are on the crystal's structure and ground state.", "Pm is calculated as trivalent, with its 4f electrons held in the core, so their moment and levels are left out. Its PAW file is pslibrary's, regenerated with an added f projector that was set by agreement with VASP.", "Without spin–orbit coupling, a narrow gap in r²SCAN+rVV10 of a compound of Sb, Te, Hg or Tl can be too wide as well as too narrow.", "The ground state's values with spin–orbit coupling are our DFT code's without it, plus the changes that VASP finds in r²SCAN, since our DFT code can't add it with our PAW files that hold 4f electrons in the core."], "caution": "The crystal's structure or ground state is in some doubt; see the notes after the results.", "values": {"electron_mass_mₑ": 0.54, "electron_density_of_states_mass_mₑ": 2.2, "effective_density_of_conduction_states_at_300_K_per_cm3": 8.3e+19, "conduction_bottom_at": "X", "distance_to_the_next_conduction_band_eV": 1.94, "hole_mass_mₑ": 0.23, "hole_density_of_states_mass_mₑ": 0.66, "effective_density_of_valence_states_at_300_K_per_cm3": 1.3e+19, "valence_top_at": "Γ", "distance_to_the_next_valence_band_eV": 0.0}, "structure": {"cell": {"a": 6.654}, "sites": [["Pm", "4a", 0, 0, 0], ["Pd", "4c", 0.25, 0.25, 0.25], ["Sb", "4b", 0.5, 0.5, 0.5]], "relaxed_in": "r²SCAN+rVV10", "starting_structure": "a calculated one from the Open Quantum Materials Database"}, "ground_state": {"method": "r²SCAN+rVV10", "program": "our DFT code", "energy_above_hull_meV_per_atom": 0, "magnetic_order_without_4f_moments": "none"}, "notes_on_the_results": {"notes": ["Three bands meet at the valence top, to within 5 meV.", "The remaining notes are on the crystal's structure and ground state.", "Learned potentials relaxed some other structures of this formula and put them higher, and DFT didn't calculate them, so one may still be lower."]}, "run_times": {"this_property": ["Our DFT code, r²SCAN+rVV10 single point with band energies, 6 runs (3 atoms, 7×7×7 k-mesh): from 9 s (bands at 35 k-points) to 24 s (bands at 320 k-points) on 4 vCPUs (Intel Xeon), summing to 94 s.", "BoltzTraP2, band interpolation and Boltzmann transport (3 atoms, 4 bands, 525 irreducible k-points): 24 s on 4 vCPUs (AMD EPYC).", "Together these used 7.9 vCPU-minutes."]}}